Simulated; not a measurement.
{"formula": "Fe2(SeO3)3", "space_group": "P6_3/m", "property": "relaxed structure and ground state", "method": {"name": "PBE", "program": "VASP 6.6.1", "in_general": "The crystal is relaxed with density functional theory in VASP, a plane-wave PAW code, using PBE, a GGA functional, with spin. DFT starts from a learned potential's guess (PET-MAD or PET-OMat) where that lies near the starting structure, and from the starting structure too where the guess goes far. A few collinear magnetic orders are tried wherever a moment survives, and the relaxation keeps the starting symmetry unless such an order lowers it. All this is at 0 K, for perfectly ordered crystals, without zero-point energy, spin–orbit coupling, a Hubbard U or long-range dispersion forces. VASP gives the energies, forces and stresses, and our own optimiser moves the atoms and the cell, with the stress corrected for the finite cutoff."}, "structure": {"cell": {"a": 8.154, "c": 7.493}, "sites": [["Fe", "4f", "1/3", "2/3", 0.0455], ["Se", "6h", 0.3132, 0.0336, 0.25], ["O", "6h", 0.1233, 0.5243, 0.25], ["O", "12i", 0.1775, 0.752, 0.57]], "relaxed_in": "PBE", "starting_structure": "a measured one from the Crystallography Open Database", "before_relaxation": {"space_group": "P6_3/m", "cell": {"a": 7.872, "c": 7.326}, "sites": [["Fe", "4f", "1/3", "2/3", 0.0461], ["Se", "6h", 0.3037, 0.0338, 0.25], ["O", "6h", 0.1197, 0.5204, 0.25], ["O", "12i", 0.1794, 0.7627, 0.5707]]}}, "values": {"volume_Å3_per_atom": 15.41, "density_g_per_cm3": 3.79, "formation_energy_eV_per_atom": -0.908, "band_gap_eV": 1.09, "least_direct_gap_eV": 1.14, "magnetic_order": "antiferromagnetic", "net_spin_moment_μB_per_formula_unit": 0.0, "largest_atomic_spin_moment_μB": 3.65}, "measured": ["Measured at an unlisted temperature: a = 7.872 Å and c = 7.326 Å (Kovrugin et al., The Journal of Physical Chemistry C, 2016; COD 1542288). The relaxed volume is 9.7% larger. In the measured cell, the relaxed fractional coordinates put every atom within 0.08 Å of its measured place."], "notes_on_the_results": {"notes": ["Relaxed Fe₂(SeO₃)₃: space group P6_3/m, 28 atoms in the primitive cell, 15.41 Å³ per atom, 3.79 g/cm³", "Neighbours: Fe has 6 O (3 at 1.93 and 3 at 2.15 Å) [FeO₆ octahedron, uneven bonds, angles 75 to 101°]. Se has 3 O (2 at 1.72 and 1 at 1.75 Å) [SeO₃ trigonal pyramid]. O1 has 1 Se at 1.75 Å and 2 Fe at 2.15 Å. O2 has 1 Se at 1.72 Å and 1 Fe at 1.93 Å (Se–O–Fe 145°). The shortest Fe–Fe distance is 3.06 Å.", "Formation energy: −0.908 eV per atom, from ferromagnetic bcc Fe (space group Im-3m), trigonal Se (space group P3_121) and O₂ molecules.", "Magnetism: antiferromagnetic, with no net moment. Spins are opposed in all of the Fe–Fe pairs at 3.06 Å and in all at 4.43 Å. The spins form alternating (111) layers, 1.8 Å apart. The moments within atomic spheres, whose radii are about 0.4 of each atom's shortest bond and so grow with it, are Fe ±3.65, O2 ±0.10 μB.", "This is the lowest state found from ten collinear starts. On the structure relaxed from parallel spins, rougher runs with fewer k-points give the states these energies in meV per Fe, by the share of Fe–Fe pairs that are opposed: this order (all at 3.06 Å and none at 4.75 Å), −81; all at 3.06 Å and 1/3 at 4.75 Å, −75; all at 3.06 Å and 2/3 at 4.75 Å, −69; all at 3.06 Å and all at 4.75 Å, −62; parallel, 0. With each relaxed and with the full k-points, this state lies 82 meV per Fe below parallel spins. The list leaves out further states, from −47 up.", "Band gap (PBE): 1.09 eV, indirect, from a point near k = (0.28, 0.28, 0.12) to Γ. The least direct gap is 1.14 eV, at a point near k = (0.16, 0.15, 0.13). Here k is in the reciprocal axes of the conventional cell."]}, "run_times": {"this_calculation": ["The learned potential PET-OMat, first guess at the structure, which DFT may not use (28 atoms): 10 s on 4 vCPUs (AMD EPYC).", "VASP, PBE single point, 15 runs: from 47 s (28 atoms, 3×3×3 k-mesh, light settings) to 24 min (56 atoms, 24 k-points, spin-polarised, light settings) on 32 vCPUs, summing to 2.0 h.", "The learned potential PET-OMat, finite-difference Hessian to precondition DFT's relaxation, 4 runs (28 atoms): 10 to 17 s each on 4 vCPUs, summing to 49 s.", "VASP, PBE relaxation, 4 runs (28 atoms): from 7.1 min (80 k-points, 5 steps) to 19 min (36 k-points, spin-polarised, 5 steps) on 32 vCPUs (AMD EPYC), summing to 51 min.", "VASP, PBE single point with band energies (28 atoms, 4×4×4 k-mesh, bands at 142 k-points, spin-polarised): 61 min on 32 vCPUs (AMD EPYC).", "Together these used 125 vCPU-hours."]}}